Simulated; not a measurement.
{"material": "amorphous W₄₉Zn₂₉Al₂₂", "nominal_atomic_percent": {"Al": 22.0, "W": 49.0, "Zn": 29.0}, "how_its_cells_were_made": "The learned potential PET-MAD-S 1.6 cooled 6 melts of about 100 atoms (starting temperature 2700 to 3000 K) at 30 to 95 K/ps, with its pressure corrected to DFT's, to 45% of their starting temperature, and then to 300 K in a few ps. VASP, in r²SCAN at one k-point, without spin, then relaxed each glass's atoms and volume at 0 K. So fast a quench leaves more disorder than a real glass has, and the composition may really crystallise or unmix.", "cell": "Number 2 of 6. One cell's values scatter about the glass's.", "atoms_in_the_cell": {"Al": 22, "W": 49, "Zn": 29}, "structure": {"method": "A learned potential's quench, relaxed in r²SCAN by VASP.", "cubic_cell_side_angstrom": 11.554, "positions_angstrom": {"Al": [[5.02, 7.86, 1.57], [1.43, 0.37, 1.95], [3.3, 2.67, 9.35], [3.14, 9.84, 10.77], [2.92, 4.63, 5.69], [3.32, 8.01, 8.29], [4.78, 6.12, 6.79], [9.78, 1.62, 7.21], [9.39, 5.2, 4.63], [9.97, 9.75, 7.76], [0.67, 1.68, 8.76], [10.73, 10.63, 2.08], [10.9, 4.46, 9.36], [10.31, 9.45, 10.64], [0.31, 8.36, 6.59], [8.52, 7.42, 10.49], [5.49, 0.21, 3.66], [8.89, 1.33, 0.38], [0.21, 3.02, 6.05], [6.51, 9.83, 2.39], [7.58, 5.98, 6.8], [9.31, 11.21, 5.44]], "W": [[6.38, 7.17, 8.8], [7.37, 3.14, 7.3], [9.69, 4.41, 6.98], [1.02, 6.38, 1.12], [7.69, 11.43, 7.67], [3.84, 10.5, 1.84], [6.97, 0.81, 10.11], [3.81, 1.63, 2.19], [0.82, 11.25, 10.64], [2.56, 9.87, 6.44], [9.43, 7.71, 5.55], [3.92, 5.49, 9.48], [9.96, 7.04, 8.13], [8.91, 9.15, 3.33], [8.74, 3.74, 2.51], [8.13, 5.13, 9.32], [6.98, 9.99, 4.95], [5.29, 1.32, 8.13], [1.12, 6.46, 8.33], [6.48, 2.56, 2.9], [4.9, 11.23, 6.23], [11.53, 0.94, 4.48], [4.5, 3.35, 0.31], [7.85, 9.73, 9.54], [6.12, 5.74, 11.03], [6.28, 0.66, 1.1], [2.9, 0.12, 4.36], [7.09, 1.25, 5.51], [4.68, 2.36, 5.05], [10.17, 8.0, 1.23], [1.01, 9.05, 0.67], [0.84, 9.13, 9.13], [2.56, 7.37, 5.51], [10.0, 0.22, 9.52], [0.38, 5.78, 6.0], [2.13, 2.56, 4.1], [4.4, 9.3, 4.11], [7.57, 8.74, 7.12], [8.29, 0.4, 2.97], [0.4, 11.36, 6.81], [11.15, 6.86, 10.58], [9.23, 2.49, 4.67], [5.87, 9.94, 11.37], [6.67, 4.23, 4.92], [2.79, 11.38, 8.66], [2.46, 1.53, 6.72], [5.19, 10.21, 8.82], [1.69, 4.6, 10.66], [3.64, 5.76, 0.71]], "Zn": [[8.98, 2.65, 9.5], [10.58, 1.75, 2.12], [10.98, 4.22, 0.59], [4.6, 7.83, 10.58], [5.02, 8.58, 6.55], [4.3, 0.66, 10.84], [8.71, 5.47, 0.46], [0.19, 7.52, 3.7], [1.68, 9.64, 3.36], [2.23, 7.33, 10.57], [11.41, 3.7, 3.46], [6.72, 7.34, 4.69], [7.48, 7.93, 1.09], [1.86, 5.46, 3.54], [6.24, 5.23, 2.15], [2.0, 3.76, 1.68], [11.16, 9.78, 4.67], [8.43, 10.33, 0.67], [4.56, 6.43, 3.96], [11.25, 2.15, 11.02], [7.21, 3.29, 0.21], [2.16, 1.92, 11.51], [1.64, 3.97, 7.93], [10.5, 5.74, 2.48], [8.27, 6.55, 2.94], [4.58, 3.73, 7.36], [5.98, 3.51, 9.56], [4.2, 4.14, 3.05], [2.77, 7.69, 2.59]]}}, "density": {"method": "The volume that VASP's r²SCAN gave after the learned potential's quench.", "known_error": "Against 31 measured amorphous metals it was 3% high on average, and its root-mean-square error in a change was 9%.", "g_per_cm3": 12.4}, "resistivity": {"method": "Calculated by the Kubo–Greenwood formula, in r²SCAN without spin, by our plane-wave PAW DFT code, at 500 eV on a shifted 3×3×3 mesh. The formula's delta function is broadened to a half-width of 0.1 eV at 1/e of its height. The conductivity is averaged over the axes. The structure is VASP's relaxed one, with no thermal motion, so the temperature enters only by the Fermi function. Spin–orbit coupling, localisation beyond the cell, and a real sample's impurities, voids and surfaces are left out.", "known_error": "It narrowly missed our bar on 93 measured amorphous metals with under 40% of Mn, Fe and Co. It was about 10% low on average, and the root-mean-square error of the logarithm was 26% (32% among films), against 53% for one constant. By a split made afterwards, the 71 that are based on transition metals give 21% against 28%, with 83% of clearly different pairs in the right order, where our bar is 85%. All ten that measure over 300 µΩ cm came out at 0.4 to 0.7 of that. Only one of the 93 held nitrogen, and none was a boride or phosphide of an early transition metal.", "cautions": ["Some of these results are doubtful; see the notes after them."], "at_300_k_microohm_cm": 200.0, "at_other_broadenings_microohm_cm": {"0.05 eV": 206.0, "0.2 eV": 200.0, "0.4 eV": 190.0}, "notes_on_the_results": {"cautions": ["In this cell, Bragg reflections are stronger than in most of our glasses, and such partial order can lower the resistivity.", "Among the checked alloys that were calculated at 100 to 200 µΩ cm, one constant did as well as this method (22%), so a small difference from another such alloy may not be real."]}}, "density_of_states": {"method": "Our sums over the same levels, in r²SCAN without spin, by our plane-wave PAW DFT code, each broadened by exp(−x²/s²) with s = 0.15 eV, and counting both spins.", "known_error": "It wasn't checked against measurements. A measured Sommerfeld coefficient is larger than the bare one, by the electrons' coupling to vibrations and spins.", "at_the_fermi_level_per_ev_and_atom": 0.44}, "run_times": ["r²SCAN ground state and Kubo–Greenwood sums in our DFT code (100 atoms): 178 s on 16 vCPUs (AMD EPYC)."]}